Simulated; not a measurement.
{"formula": "La3CoRh", "space_group": "P2_1/m", "property": "relaxed structure and formation energy", "method": {"name": "r²SCAN", "program": "dft", "known_error": "On magnetic metals in our tests, it missed measured formation enthalpies by 0.08 eV per atom and volumes by 2% on average. Its competing phases and elements may have used any of our builds. Put on one zero, their energies agreed within 0.13 meV per atom in nine of ten, but about one magnetic run in fifty ended in another state."}, "notes": ["DFT took every step of the relaxation. No distortion of lower symmetry was looked for, except any that an order of spins or orbitals brings, so the crystal may be unstable against one.", "The hull is built from a list of measured and predicted phases of these elements, in the same method. Most of those were relaxed by a learned potential and then loosely by DFT, which in a few left the potential's cell as it was.", "In our tests the cohesive energies of 22 transition metals missed by 0.4 eV per atom on average, and a compound carries its elements' errors in proportion.", "The states at the Fermi level are averaged over about 0.1 eV.", "A label such as La1 counts that element's sites, in the structure's order.", "The formation energy is relative to double hcp La, ferromagnetic fcc Co (lower in r²SCAN than its usual form) and fcc Rh.", "Our list of phases has no other structure of this formula, so none was compared.", "r²SCAN puts the magnetic metals Cr, Fe and Co too low in energy beside many of their compounds, so one that has been made can seem unstable, most of all where that element is among its competing phases. In our tests, the formation energies of CoSb, Co₂P, Zr₂Co, HfCo₂, FeGe, FeSi and Cr₃Si lay about 0.1 to 0.2 eV per atom above measured ones, but those of Pt's alloys with Cr or Fe (CrPt₃, FePt, FePt₃ and Fe₃Pt) lay about as far below.", "r²SCAN can give a metal moments that are too large, or that the real one lacks, and can choose the wrong order."], "caution": "Some of these results are doubtful; see the notes after them.", "structure": {"cell": {"a": 7.4, "b": 3.931, "c": 10.075, "beta": 104.37}, "sites": [["La", "2e", 0.1417, 0.25, 0.2946], ["La", "2e", 0.268, 0.25, 0.9629], ["La", "2e", 0.6427, 0.25, 0.3453], ["Co", "2e", 0.0377, 0.25, 0.5522], ["Rh", "2e", 0.6218, 0.25, 0.8358]], "relaxed_in": "r²SCAN", "before_relaxation": {"source": "a calculated one from the Alexandria database", "space_group": "P2_1/m", "cell": {"a": 7.468, "b": 3.904, "c": 9.483, "beta": 103.19}, "sites": [["La", "2e", 0.1196, 0.25, 0.285], ["La", "2e", 0.2804, 0.25, 0.9518], ["La", "2e", 0.6438, 0.25, 0.3709], ["Co", "2e", 0.0409, 0.25, 0.5761], ["Rh", "2e", 0.6095, 0.25, 0.8195]]}}, "values": {"formation_energy_eV_per_atom": -0.31, "energy_above_hull_meV_per_atom": 90, "cohesive_energy_eV_per_atom": 4.7, "band_gap_eV": 0.0, "states_at_fermi_level_per_eV_per_atom": 0.8, "unenhanced_sommerfeld_coefficient_mJ_per_K2_per_mol_of_atoms": 1.89, "density_g_per_cm3": 6.77, "volume_Å3_per_atom": 28.39, "magnetic_order": "ferromagnetic", "kind_of_order_is_decided_in_this_method": false, "net_moment_μB_per_formula_unit": 1.29, "dimensions_of_bonding": 3, "is_polar": false, "nearest_neighbours_Å": {"Co–Co": 2.23, "La–Rh": 2.8, "La–Co": 2.88}, "neighbours": {"La1": "3 Co (1 at 2.88 and 2 at 3.00 Å), 2 Rh at 3.13 Å and 9 La at 3.61 to 4.09 Å", "La2": "3 Rh (2 at 2.80 and 1 at 3.19 Å, the nearest two 89° apart) and 9 La at 3.69 to 3.99 Å", "La3": "2 Rh at 3.04 Å, 3 Co (2 at 3.05 and 1 at 3.14 Å) and 6 La at 3.61 to 3.93 Å", "Co": "2 Co at 2.23 Å (123° apart) and 6 La at 2.88 to 3.14 Å", "Rh": "7 La at 2.80 to 3.19 Å"}, "shortest_distances_of_other_pairs_Å": {"Rh–Rh": 3.93}, "lowest_mixture_of_other_formulas": [{"formula": "La7Rh3", "space_group": "P6_3mc", "share_of_atoms": 0.667, "formation_energy_eV_per_atom": -0.572, "structure_is_from": "the Materials Project"}, {"formula": "LaCo", "space_group": "P6_3/mmc", "share_of_atoms": 0.2, "formation_energy_eV_per_atom": -0.07, "structure_is_from": "our own calculations"}, {"formula": "LaCo3", "space_group": "R-3m", "share_of_atoms": 0.133, "formation_energy_eV_per_atom": -0.036, "structure_is_from": "Alexandria"}], "energy_above_that_mixture_meV_per_atom": 90}, "notes_on_the_results": {"notes": ["Another state ties with parallel spins, which are shown by convention.", "Started from a learned potential's guess instead, DFT relaxes the crystal into another form, which isn't clearly lower.", "The magnetic order is undecided, since the lowest states are too close to rank with confidence."]}, "run_times": {"relaxation_and_ground_state": ["The learned potential PET-OMat, first guess at the structure, which DFT may not use (10 atoms): 10 s on 4 vCPUs (AMD EPYC).", "r²SCAN single point, 4 runs (10 atoms): from 20 s (36 k-points, spin-polarised) to 22 s (120 k-points, light settings) on 4 vCPUs, summing to 86 s.", "r²SCAN single point, 30 runs (spin-polarised): from 17 s (10 atoms, 120 k-points, light settings) to 2.8 min (40 atoms, 36 k-points, light settings) on 16 vCPUs (AMD EPYC), summing to 26 min.", "r²SCAN relaxation, 4 runs (10 atoms, spin-polarised): from 28 s (60 k-points, 4 steps) to 61 s (140 k-points, 11 steps) on 16 vCPUs (AMD EPYC), summing to 2.8 min.", "r²SCAN single point, 2 runs (spin-polarised, light settings): 44 s (20 atoms, 60 k-points) and 58 s (10 atoms, 120 k-points) on 16 vCPUs (AMD EPYC).", "r²SCAN single point with band energies (10 atoms, 320 k-points, bands at 246 k-points, spin-polarised): 1.7 min on 16 vCPUs (AMD EPYC).", "Together these used 8.8 vCPU-hours."]}}